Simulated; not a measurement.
{"material": "amorphous Si₀.₆Zn₀.₄O₀.₉₇N₀.₄₂ on GaN", "family": "amorphous insulators on GaN and silicon carbide", "design": {"channel": "GaN", "host": "Si", "guest": "Zn", "share": 0.4, "nitrogen": 0.3}, "what": "one cell of amorphous Si₀.₆Zn₀.₄O₀.₉₇N₀.₄₂", "formula": "Zn21N22O52Si32", "method": "Quenched from the melt with the learned potential PET-MAD, which also gave the vibrations, and relaxed with its cell in r²SCAN (our DFT code). The gap with vibrations is from one snapshot, so its difference from the gap at rest is noisy. A gap is at Γ. It passes over one filled level for every 20 anions, and up to as many empty ones that are spread over fewer than ten atoms. The optical permittivity is from r²SCAN in VASP.", "check_against_measurements": {"summary": "Barriers for holes were compared with 18 photoemission values from three groups, mostly of simple oxides on GaN. A change of insulator within one group's values was 0.63 eV off, against 1.03 eV for predicting no change, but among the metal oxides alone it was hardly better than predicting no change. Barriers for electrons failed the same check (1.6 eV off, no better than no change), and oxynitrides, the interface's own dipole and the other properties are unchecked.", "properties": {"barrier for holes": {"bar": "missed, with an error in a change of 0.63 eV, where 0.5 was allowed and predicting no change gives 1.03", "least_change_taken_as_resolved": "0.65 eV"}}, "failed": {"barrier for electrons": "an error in a change of 1.63 eV, against a bar of 0.50 and 1.60 for predicting no change"}}, "known_limit": "Against 12 measured cases on GaN and SiC, ten of this method's conduction edges were within about 0.8 eV, as often high as low. MgO's was about 3 eV too low, and that of an oxide of Al and Ti 1.5 eV too high. So a change in the barrier for electrons between insulators was no better than predicting none.", "caveats": ["By our own rule, a cell is partly crystallised if its cations' strongest Bragg peak is over half a perfect crystal's. Glassy ones have 0.15 to 0.4 of it, and some lie between.", "The hybrid's gaps of these glasses can miss those of real films by about 2 eV either way. Silica's is 9.9 eV against a measured 8.9 (Afanas'ev and Stesmans, 2000), and MgO's barriers on GaN are 2.3 eV for holes and 0.1 for electrons, against a measured 1.2 and 2.8 (Supardan and colleagues, 2019)."], "quench_ps": 14.1, "partly_crystallised": false, "density_g_cm3": 3.27, "optical_permittivity_zz": 2.969, "gap_ev": {"r2scan": 2.71, "hse06": 3.696, "dielectric_dependent_pbe0": 5.175, "dielectric_dependent_pbe0_with_vibrations": 5.163}, "cations": {"Si": {"anions_around": 4.0, "median_bond_angstrom": 1.658}, "Zn": {"anions_around": 3.333, "median_bond_angstrom": 1.977}}, "largest_force_left_ev_angstrom": 0.042, "structure_from_learned_potential": {"lattice_angstrom": [[12.051, 0.0, 0.0], [0.0, 12.051, 0.0], [0.0, 0.0, 12.051]], "sites_fractional": [["O", 0.1214, 0.8104, 0.2707], ["N", 0.4194, 0.1634, 0.3989], ["Zn", 0.4334, 0.557, 0.3754], ["O", 0.6618, 0.8188, 0.8591], ["Si", 0.7687, 0.8869, 0.2684], ["Zn", 0.2645, 0.4395, 0.8448], ["Zn", 0.7175, 0.4858, 0.7598], ["Si", 0.4562, 0.6251, 0.1401], ["Si", 0.4755, 0.1007, 0.8281], ["O", 0.753, 0.5993, 0.1975], ["O", 0.3247, 0.6253, 0.1083], ["O", 0.1538, 0.9764, 0.125], ["Zn", 0.4683, 0.8698, 0.704], ["Si", 0.9935, 0.6718, 0.5547], ["O", 0.2412, 0.3416, 0.2184], ["Si", 0.4703, 0.0788, 0.0872], ["O", 0.2586, 0.6273, 0.507], ["Zn", 0.6666, 0.9537, 0.0952], ["N", 0.3924, 0.7588, 0.6265], ["Si", 0.9261, 0.3453, 0.7904], ["N", 0.6997, 0.493, 0.5944], ["O", 0.9868, 0.6977, 0.8977], ["O", 0.4986, 0.7461, 0.1872], ["Si", 0.8694, 0.9534, 0.7006], ["O", 0.6918, 0.0136, 0.9569], ["O", 0.9163, 0.8756, 0.8023], ["Si", 0.494, 0.5705, 0.8948], ["N", 0.8284, 0.2885, 0.8754], ["N", 0.1877, 0.3865, 0.5481], ["O", 0.8419, 0.8572, 0.6033], ["O", 0.0245, 0.3984, 0.8728], ["Si", 0.0271, 0.6883, 0.0246], ["Si", 0.7043, 0.6929, 0.8669], ["O", 0.0076, 0.1644, 0.5049], ["O", 0.9529, 0.0981, 0.0696], ["N", 0.7921, 0.8008, 0.3761], ["Si", 0.6693, 0.2244, 0.1938], ["Si", 0.7943, 0.6928, 0.1132], ["O", 0.4288, 0.7332, 0.4272], ["O", 0.5588, 0.1507, 0.1564], ["N", 0.2405, 0.8649, 0.459], ["O", 0.0376, 0.3467, 0.0924], ["Si", 0.4405, 0.8678, 0.2048], ["O", 0.8735, 0.9589, 0.2169], ["Zn", 0.6928, 0.2404, 0.8357], ["Zn", 0.6397, 0.0945, 0.6622], ["N", 0.7497, 0.0109, 0.7399], ["O", 0.8697, 0.6113, 0.5383], ["Zn", 0.8288, 0.2706, 0.3795], ["O", 0.218, 0.106, 0.3042], ["Zn", 0.3254, 0.0116, 0.403], ["O", 0.071, 0.5645, 0.5416], ["Si", 0.9324, 0.7434, 0.7878], ["O", 0.0062, 0.7113, 0.6828], ["Si", 0.0366, 0.1501, 0.637], ["Si", 0.8383, 0.4634, 0.5752], ["O", 0.1404, 0.1075, 0.8605], ["O", 0.3481, 0.0937, 0.7839], ["O", 0.6098, 0.7547, 0.5795], ["O", 0.4984, 0.9445, 0.1012], ["O", 0.5766, 0.1321, 0.5298], ["N", 0.2164, 0.4024, 0.0044], ["N", 0.2301, 0.5392, 0.7217], ["Si", 0.2557, 0.2856, 0.6206], ["Si", 0.312, 0.7545, 0.5013], ["N", 0.493, 0.5537, 0.5234], ["N", 0.0061, 0.7872, 0.4699], ["Si", 0.6036, 0.471, 0.495], ["Zn", 0.7548, 0.6459, 0.3555], ["O", 0.8749, 0.9934, 0.4498], ["N", 0.1428, 0.7654, 0.0429], ["N", 0.4624, 0.5146, 0.2285], ["Zn", 0.0818, 0.0645, 0.9916], ["Zn", 0.7296, 0.6642, 0.6145], ["O", 0.6648, 0.5152, 0.3792], ["Si", 0.4849, 0.2328, 0.5052], ["Si", 0.878, 0.8593, 0.4718], ["Si", 0.1695, 0.3117, 0.107], ["N", 0.3943, 0.2798, 0.6029], ["O", 0.0505, 0.5566, 0.0356], ["O", 0.3958, 0.6694, 0.8774], ["O", 0.313, 0.8484, 0.166], ["Zn", 0.3167, 0.2448, 0.3191], ["O", 0.7374, 0.8113, 0.1545], ["O", 0.7578, 0.6712, 0.9869], ["Si", 0.0735, 0.4344, 0.9911], ["Si", 0.2229, 0.0829, 0.1758], ["O", 0.6692, 0.3459, 0.1457], ["Si", 0.9746, 0.0765, 0.406], ["Zn", 0.3279, 0.6556, 0.7296], ["O", 0.5235, 0.5867, 0.0278], ["N", 0.1796, 0.1573, 0.6404], ["O", 0.9729, 0.0352, 0.6703], ["Zn", 0.0382, 0.3671, 0.5009], ["O", 0.8067, 0.687, 0.7725], ["N", 0.8867, 0.3817, 0.4745], ["N", 0.8695, 0.4456, 0.7123], ["O", 0.6853, 0.2096, 0.3252], ["N", 0.5574, 0.2064, 0.7793], ["O", 0.4478, 0.9395, 0.3152], ["O", 0.4395, 0.4531, 0.8528], ["O", 0.6659, 0.9726, 0.266], ["N", 0.6165, 0.5923, 0.8272], ["Si", 0.1793, 0.8412, 0.1543], ["Si", 0.8876, 0.0909, 0.1893], ["Si", 0.6661, 0.9537, 0.84], ["O", 0.1682, 0.1777, 0.0954], ["Zn", 0.6269, 0.4748, 0.2222], ["N", 0.9314, 0.1587, 0.3019], ["O", 0.5623, 0.3438, 0.4744], ["O", 0.4639, 0.1156, 0.9618], ["O", 0.9868, 0.2535, 0.7078], ["N", 0.5335, 0.9779, 0.7885], ["O", 0.9275, 0.7164, 0.1108], ["O", 0.3506, 0.0898, 0.1408], ["Si", 0.196, 0.5265, 0.5875], ["Si", 0.4987, 0.6921, 0.5434], ["O", 0.7743, 0.1534, 0.1355], ["Zn", 0.3221, 0.4636, 0.1391], ["Si", 0.2285, 0.1538, 0.776], ["Zn", 0.8608, 0.2056, 0.9971], ["Si", 0.1128, 0.8574, 0.4001], ["Zn", 0.4624, 0.3337, 0.7397], ["Zn", 0.5653, 0.0772, 0.3568], ["Zn", 0.2745, 0.7012, 0.9785], ["O", 0.2571, 0.2918, 0.7687], ["O", 0.0699, 0.9843, 0.3865]]}, "structure_after_r2scan": {"lattice_angstrom": [[12.264, -0.274, 0.13], [-0.274, 11.69, -0.109], [0.13, -0.109, 12.093]], "sites_fractional": [["O", 0.1269, 0.8044, 0.2719], ["N", 0.4135, 0.1706, 0.3962], ["Zn", 0.4435, 0.5579, 0.3759], ["O", 0.663, 0.8212, 0.8616], ["Si", 0.7659, 0.8844, 0.2712], ["Zn", 0.2557, 0.4428, 0.8492], ["Zn", 0.7125, 0.482, 0.7595], ["Si", 0.4609, 0.6264, 0.1395], ["Si", 0.4787, 0.1105, 0.8299], ["O", 0.753, 0.5946, 0.192], ["O", 0.331, 0.6232, 0.112], ["O", 0.1572, 0.971, 0.1213], ["Zn", 0.4744, 0.8759, 0.7056], ["Si", 0.9972, 0.6748, 0.5616], ["O", 0.234, 0.3448, 0.2192], ["Si", 0.4745, 0.0875, 0.0851], ["O", 0.2638, 0.6251, 0.507], ["Zn", 0.6665, 0.9562, 0.0999], ["N", 0.3931, 0.7658, 0.6255], ["Si", 0.9214, 0.3342, 0.7906], ["N", 0.702, 0.4987, 0.5947], ["O", 0.9865, 0.7129, 0.8994], ["O", 0.5007, 0.7529, 0.1862], ["Si", 0.8624, 0.9544, 0.6962], ["O", 0.7046, 0.0184, 0.9577], ["O", 0.9036, 0.8849, 0.8035], ["Si", 0.492, 0.5723, 0.8948], ["N", 0.8305, 0.2606, 0.8717], ["N", 0.1862, 0.3838, 0.5515], ["O", 0.8386, 0.8511, 0.6], ["O", 0.0177, 0.3893, 0.8735], ["Si", 0.0216, 0.6877, 0.024], ["Si", 0.7042, 0.6932, 0.8669], ["O", 0.0212, 0.1687, 0.5011], ["O", 0.9469, 0.0837, 0.0629], ["N", 0.7948, 0.7963, 0.3751], ["Si", 0.6778, 0.2234, 0.1968], ["Si", 0.7937, 0.6932, 0.1093], ["O", 0.4341, 0.7397, 0.4294], ["O", 0.5625, 0.1517, 0.1637], ["N", 0.2428, 0.8656, 0.4569], ["O", 0.032, 0.3399, 0.0983], ["Si", 0.4394, 0.873, 0.1988], ["O", 0.8724, 0.9576, 0.2226], ["Zn", 0.6912, 0.2518, 0.8293], ["Zn", 0.6365, 0.0991, 0.6563], ["N", 0.7445, 0.0137, 0.7317], ["O", 0.8759, 0.6101, 0.5492], ["Zn", 0.8335, 0.2699, 0.3794], ["O", 0.2207, 0.1076, 0.2955], ["Zn", 0.3233, 0.0172, 0.4006], ["O", 0.0749, 0.5686, 0.5523], ["Si", 0.9299, 0.7509, 0.7914], ["O", 0.0077, 0.7251, 0.6872], ["Si", 0.0419, 0.1475, 0.6335], ["Si", 0.838, 0.4633, 0.5802], ["O", 0.1446, 0.0883, 0.8582], ["O", 0.3518, 0.0979, 0.7914], ["O", 0.6087, 0.7652, 0.5902], ["O", 0.4999, 0.9495, 0.0938], ["O", 0.557, 0.1207, 0.5303], ["N", 0.2019, 0.4104, 0.0044], ["N", 0.2303, 0.5421, 0.7252], ["Si", 0.2535, 0.2854, 0.6237], ["Si", 0.3159, 0.7582, 0.5008], ["N", 0.5004, 0.5578, 0.5213], ["N", 0.0076, 0.7873, 0.4706], ["Si", 0.6074, 0.472, 0.4974], ["Zn", 0.758, 0.6387, 0.3505], ["O", 0.8827, 0.9946, 0.4506], ["N", 0.1454, 0.7512, 0.0464], ["N", 0.4678, 0.5149, 0.2276], ["Zn", 0.0776, 0.0632, 0.99], ["Zn", 0.73, 0.6742, 0.6128], ["O", 0.6675, 0.5073, 0.3778], ["Si", 0.477, 0.2313, 0.508], ["Si", 0.882, 0.8564, 0.4693], ["Si", 0.1623, 0.3158, 0.1072], ["N", 0.3895, 0.2822, 0.6054], ["O", 0.0215, 0.5506, 0.0305], ["O", 0.399, 0.6729, 0.8808], ["O", 0.3147, 0.848, 0.161], ["Zn", 0.3112, 0.2513, 0.3217], ["O", 0.7341, 0.81, 0.1537], ["O", 0.7581, 0.6709, 0.9838], ["Si", 0.0605, 0.4277, 0.9932], ["Si", 0.2265, 0.0846, 0.1672], ["O", 0.6819, 0.3456, 0.1449], ["Si", 0.9827, 0.0791, 0.4009], ["Zn", 0.331, 0.6623, 0.7339], ["O", 0.5248, 0.59, 0.0257], ["N", 0.1818, 0.1486, 0.6416], ["O", 0.9703, 0.032, 0.6623], ["Zn", 0.0369, 0.3616, 0.5067], ["O", 0.8072, 0.6859, 0.774], ["N", 0.8892, 0.3808, 0.4795], ["N", 0.8587, 0.4337, 0.717], ["O", 0.6899, 0.2111, 0.328], ["N", 0.5584, 0.2171, 0.7692], ["O", 0.4451, 0.949, 0.3084], ["O", 0.4305, 0.452, 0.8568], ["O", 0.6643, 0.9672, 0.2719], ["N", 0.6132, 0.5911, 0.8249], ["Si", 0.1824, 0.8357, 0.1537], ["Si", 0.8913, 0.0911, 0.1877], ["Si", 0.6668, 0.9587, 0.8391], ["O", 0.1703, 0.178, 0.0896], ["Zn", 0.6261, 0.4722, 0.2187], ["N", 0.9404, 0.1622, 0.299], ["O", 0.5646, 0.3397, 0.4834], ["O", 0.4812, 0.1352, 0.9633], ["O", 0.9926, 0.2546, 0.7017], ["N", 0.5347, 0.9825, 0.8015], ["O", 0.9245, 0.7247, 0.1094], ["O", 0.3524, 0.0965, 0.1291], ["Si", 0.1964, 0.5278, 0.5917], ["Si", 0.5002, 0.7001, 0.5451], ["O", 0.7753, 0.1436, 0.1405], ["Zn", 0.322, 0.4651, 0.154], ["Si", 0.2303, 0.1467, 0.7762], ["Zn", 0.8303, 0.1427, 0.9714], ["Si", 0.1164, 0.857, 0.3997], ["Zn", 0.4588, 0.3403, 0.7388], ["Zn", 0.5621, 0.0765, 0.3584], ["Zn", 0.276, 0.6914, 0.9825], ["O", 0.2522, 0.2904, 0.7712], ["O", 0.0747, 0.9851, 0.3831]]}, "run_times": ["r²SCAN and HSE06 on the channel's crystal in our DFT code (4 atoms): 11 s on 16 vCPUs (Intel Xeon).", "melt, quench and vibrations of the glass with PET-MAD, 6 runs (127 atoms): 2,992 to 5,861 s each on 4 vCPUs (AMD EPYC).", "r²SCAN relaxation of the glass in our DFT code, 6 runs (127 atoms): 244 to 773 s each on 16 vCPUs (AMD EPYC, Intel Xeon).", "levels of the glass in our DFT code, once with HSE06 and twice with dielectric-dependent PBE0, 6 runs (127 atoms): 293 to 656 s each on 16 vCPUs (AMD EPYC, Intel Xeon).", "melt and quench of the insulator on the channel with PET-MAD, 10 runs (312 atoms): 905 to 1,688 s each on 16 vCPUs (AMD EPYC, Intel Xeon).", "r²SCAN relaxation of the stack in our DFT code, 10 runs (402 atoms): 441 to 1,373 s each on 16 vCPUs (AMD EPYC, Intel Xeon)."]}